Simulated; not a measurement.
{"formula": "Na2O2", "space_group": "P-62m", "property": "relaxed structure and ground state", "method": {"name": "SCAN", "program": "VASP 6.6.1", "in_general": "The crystal is relaxed with density functional theory in VASP, a plane-wave PAW code, using SCAN, a meta-GGA functional, with spin. DFT starts from a learned potential's guess (PET-MAD or PET-OMat) where that lies near the starting structure, and from the starting structure too where the guess goes far. A few collinear magnetic orders are tried wherever a moment survives, and the relaxation keeps the starting symmetry unless such an order lowers it. All this is at 0 K, for perfectly ordered crystals, without zero-point energy, spin–orbit coupling, a Hubbard U or long-range dispersion forces. VASP gives the energies, forces and stresses, and our own optimiser moves the atoms and the cell, with the stress corrected for the finite cutoff."}, "notes": ["Its formula, as written here, counts as 2 formula units."], "values": {"volume_Å3_per_atom": 11.91, "density_g_per_cm3": 2.72, "formation_energy_eV_per_atom": -1.244, "band_gap_eV": 2.46, "least_direct_gap_eV": 2.92, "magnetic_order": "none"}, "structure": {"cell": {"a": 6.122, "c": 4.405}, "sites": [["Na", "3f", 0.3002, 0, 0], ["Na", "3g", 0.6342, 0, 0.5], ["O", "2e", 0, 0, 0.327], ["O", "4h", "1/3", "2/3", 0.1752]], "relaxed_in": "SCAN", "starting_structure": "a measured one from the Crystallography Open Database", "before_relaxation": {"space_group": "P-62m", "cell": {"a": 6.22, "c": 4.47}, "sites": [["Na", "3f", 0.276, 0, 0], ["Na", "3g", 0.634, 0, 0.5], ["O", "2e", 0, 0, 0.333], ["O", "4h", "1/3", "2/3", 0.167]]}}, "measured": ["Measured at an unlisted temperature: a = 6.220 Å and c = 4.470 Å (Tallman et al., Journal of the American Chemical Society 79, 2979, 1957; COD 4124685). The relaxed volume is 4.5% smaller. In the measured cell, the relaxed fractional coordinates put every atom within 0.16 Å of its measured place. One O atom's nearest O in the measured crystal lies at 1.49 Å, and in the relaxed one those two lie 1.54 Å apart. Either the calculation or the measurement may be at fault, since published coordinates are often much less sure than the cell."], "notes_on_the_results": {"notes": ["Relaxed Na₂O₂ (its formula unit is taken as NaO): space group P-62m, 12 atoms in the primitive cell, 11.91 Å³ per atom, 2.72 g/cm³", "Neighbours: Na1 has 6 O (4 at 2.28 and 2 at 2.33 Å). Na2 has 6 O (2 at 2.37 and 4 at 2.42 Å). O1 has 1 O at 1.52 Å and 6 Na (3 at 2.33 and 3 at 2.37 Å). O2 has 1 O at 1.54 Å and 6 Na (3 at 2.28 and 3 at 2.42 Å). The shortest Na–Na distance is 3.01 Å.", "DFT ends in this structure both from the starting structure and from a learned potential's guess.", "Formation energy: −1.244 eV per atom, from bcc Na (space group Im-3m) and O₂ molecules.", "Magnetism: no moments survive from a start with parallel spins.", "Band gap (SCAN): 2.46 eV, indirect, from Γ to A. The least direct gap is 2.92 eV, at A."]}, "run_times": {"this_calculation": ["VASP, SCAN single point, 3 runs (12 atoms): from 2.2 min (175 k-points) to 2.6 min (36 k-points, spin-polarised, light settings) on 4 vCPUs (AMD EPYC), summing to 7.3 min.", "The learned potential PET-OMat, finite-difference Hessian to precondition DFT's relaxation, 2 runs (12 atoms): 10 to 14 s each on 4 vCPUs (Intel Xeon).", "VASP, SCAN relaxation, 2 runs (12 atoms, 36 k-points): 2.5 min (3 steps) and 5.6 min (4 steps) on 4 vCPUs.", "VASP, SCAN single point with band energies (12 atoms, 80 k-points, bands at 75 k-points): 6.2 min on 4 vCPUs (AMD EPYC).", "Together these used 88 vCPU-minutes."]}}